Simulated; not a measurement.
{"formula": "Sr2CaAg", "space_group": "P4mm", "property": "plasma frequency and Fermi velocity", "method": {"name": "r²SCAN", "program": "The DFT code and BoltzTraP2 26.3.1", "known_error": "In our tests on 28 metals, its plasma frequencies missed the measured ones by 13% in the median and were mostly too high, most of all in the magnets Fe and FeSn, at 1.7 and 2.6 times the measured."}, "notes": ["BoltzTraP2 interpolated the bands from 140 irreducible k-points. The sums over the Fermi surface are at 300 K, without spin–orbit coupling. The plasma frequency is Drude's, unscreened. All electrons are taken to have one mean free path λ, which isn't calculated. Correlations that make electrons heavier are left out.", "These are the figures of the magnetic order that is given, and can change much with that order."], "structure": {"cell": {"a": 3.917, "c": 10.178}, "sites": [["Sr", "1a", 0, 0, 0], ["Sr", "1b", 0.5, 0.5, 0.3363], ["Ca", "1a", 0, 0, 0.6445], ["Ag", "1b", 0.5, 0.5, 0.8053]], "relaxed_in": "r²SCAN", "starting_structure": "a calculated one from the Alexandria database"}, "values": {"plasma_frequency_eV": 2.84, "rms_fermi_velocity_1e5_m_per_s": 5.1, "resistivity_times_mean_free_path_1e-16_ohm_m2": 34.1, "lowest_plasma_frequency_eV": 1.71, "highest_plasma_frequency_eV": 3.26, "resistivity_times_mean_free_path_along_best_axis_1e-16_ohm_m2": 27.1, "resistivity_times_mean_free_path_along_worst_axis_1e-16_ohm_m2": 71.1, "spin_polarisation_of_current_percent": 0}, "ground_state": {"method": "r²SCAN", "program": "dft", "energy_above_hull_meV_per_atom": null, "magnetic_order": "ferrimagnetic", "kind_of_order_is_decided_in_this_method": false}, "notes_on_the_results": {"notes": ["The plasma frequency is 3.26 eV in the ab plane and 1.71 along c, with a root mean square of 2.84.", "The resistivity times λ is 27.1 × 10⁻¹⁶ Ω m² in the ab plane and 71.1 along c, with a harmonic mean of 34.1.", "The mean plasma frequency is 2.01 eV for the spin of the positive moments and 2.00 eV for the spin of the negative moments, which add in squares. In these sums the two spins have 0.24 and 0.22 states per eV and atom, with root-mean-square velocities of 5.03 and 5.17 × 10⁵ m/s. With one relaxation time, the current's spin polarisation is 0%.", "The remaining notes are on the crystal's structure and ground state.", "The magnetic order is undecided, since the lowest states are too close to rank with confidence. The spin density's absolute value adds up to 1.24 μB per formula unit, and the moments within atomic spheres, without their signs, to 0.05. Before it's relaxed, this state lies 8.8 meV per atom below the one without spin. DFT often gives a metal weak moments that the real one lacks, so this one's may not be real.", "The energy above the hull has no value, since the competing phases weren't searched for spins that no one atom holds, which could lower them too. Another structure of this formula, one from Alexandria in space group Pnma, lies 37 meV per atom below the crystal's state without spin."]}, "run_times": {"this_property": ["r²SCAN single point with band energies, 3 runs (4 atoms, 1,352 k-points, spin-polarised): from 4.2 min (bands at 140 k-points) to 8.6 min (bands at 320 k-points) on 4 vCPUs (Intel Xeon), summing to 17 min.", "BoltzTraP2, band interpolation and Boltzmann transport, 2 runs (4 atoms, 10 bands): 9 s (56 irreducible k-points) and 11 s (140 irreducible k-points) on 4 vCPUs (AMD EPYC).", "Together these used 71 vCPU-minutes."]}}